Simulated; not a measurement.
{"formula": "Lu4Ir7Ge6", "space_group": "Im-3m", "property": "relaxed structure and formation energy", "method": {"name": "r²SCAN", "program": "our DFT code", "known_error": "On alloys and other crystals with few anions or none in our tests, it missed measured formation enthalpies by 0.05 eV per atom and volumes by 1.5% on average. Its competing phases and elements may have used any of our builds. Put on one zero, their energies agreed within 0.13 meV per atom in nine of ten, but about one magnetic run in fifty ended in another state."}, "notes": ["A learned potential took the relaxation's first steps, and DFT finished it. No distortion of lower symmetry was looked for, except any that an order of spins or orbitals brings, so the crystal may be unstable against one.", "The values with spin–orbit coupling rest on a further run, with no atom moved. All the others leave it out. In our tests on six compounds, our DFT code and VASP differed by 0.01 eV per atom on average in the coupling's effect on the formation energy.", "The hull is built from a list of measured and predicted phases of these elements, in the same method. Most of those were relaxed by a learned potential and then loosely by DFT, which in a few left the potential's cell as it was.", "In our tests the cohesive energies of 22 transition metals missed by 0.4 eV per atom on average, and a compound carries its elements' errors in proportion.", "The states at the Fermi level are averaged over about 0.1 eV.", "A label such as Ir1 counts that element's sites, in the structure's order.", "The formation energy is relative to hcp Lu (ferromagnetic in r²SCAN, unlike the real metal; the moments lower that metal by about 25 meV per Lu atom), fcc Ir and diamond Ge.", "Our list of phases has no other structure of this formula, so none was compared."], "values": {"formation_energy_eV_per_atom": -0.94, "energy_above_hull_meV_per_atom": 0, "cohesive_energy_eV_per_atom": 6.26, "band_gap_eV": 0.0, "states_at_fermi_level_per_eV_per_atom": 0.29, "unenhanced_sommerfeld_coefficient_mJ_per_K2_per_mol_of_atoms": 0.69, "density_g_per_cm3": 14.56, "volume_Å3_per_atom": 16.65, "magnetic_order": "none", "formation_energy_with_spin_orbit_eV_per_atom": -0.925, "band_gap_with_spin_orbit_eV": 0.0, "states_at_fermi_level_with_spin_orbit_per_eV_per_atom": 0.32, "dimensions_of_bonding": 3, "is_polar": false, "nearest_neighbours_Å": {"Ir–Ge": 2.57, "Lu–Ir": 2.92}, "neighbours": {"Lu": "6 Ir at 2.92 Å and 6 Ge at 2.98 Å [distorted cuboctahedron]", "Ir1": "6 Ge at 2.62 Å [octahedron]", "Ir2": "4 Ge at 2.57 Å, 4 Ir at 2.92 Å and 4 Lu at 2.92 Å", "Ge": "5 Ir (4 at 2.57 and 1 at 2.62 Å) and 4 Lu at 2.98 Å"}, "shortest_distances_of_other_pairs_Å": {"Ge–Ge": 3.03}, "lowest_mixture_of_other_formulas": [{"formula": "LuIr2Ge2", "space_group": "P4/nmm", "share_of_atoms": 0.735, "formation_energy_eV_per_atom": -0.751, "structure_is_by_analogy": true}, {"formula": "LuIrGe", "space_group": "Pnma", "share_of_atoms": 0.176, "formation_energy_eV_per_atom": -1.015, "structure_is_from": "the Materials Project"}, {"formula": "LuIr2", "space_group": "P6_3/mmc", "share_of_atoms": 0.088, "formation_energy_eV_per_atom": -0.896, "structure_is_from": "OQMD"}], "energy_above_that_mixture_meV_per_atom": -130}, "structure": {"cell": {"a": 8.272}, "sites": [["Lu", "8c", 0.25, 0.25, 0.25], ["Ir", "2a", 0, 0, 0], ["Ir", "12d", 0.25, 0, 0.5], ["Ge", "12e", 0.3166, 0, 0]], "relaxed_in": "r²SCAN", "before_relaxation": {"source": "a calculated one from the Open Quantum Materials Database", "space_group": "Im-3m", "cell": {"a": 8.318}, "sites": [["Lu", "8c", 0.25, 0.25, 0.25], ["Ir", "2a", 0, 0, 0], ["Ir", "12d", 0.25, 0, 0.5], ["Ge", "12e", 0.3152, 0, 0]]}}, "notes_on_the_results": {"notes": ["The LuIr₂ in the mixture lies 22 meV per atom below a measured form, which is in space group Fd-3m (COD 1522985).", "The relaxed crystal is itself among the listed phases, one built by analogy with a form of Tm₄Ir₇Ge₆.", "No lower state came from starting with parallel spins."]}, "run_times": {"relaxation_and_ground_state": ["Our DFT code, r²SCAN single point, 5 runs (17 atoms): from 11 s (5×5×5 k-mesh, light settings) to 20 s (32 k-points, spin-polarised) on 4 vCPUs (AMD EPYC), summing to 84 s.", "Our DFT code, r²SCAN relaxation (17 atoms, 6×6×6 k-mesh, 4 steps): 5 s on 16 vCPUs (AMD EPYC).", "Our DFT code, r²SCAN single point with band energies (17 atoms, 6×6×6 k-mesh, bands at 47 k-points): 11 s on 16 vCPUs (AMD EPYC).", "Our DFT code, r²SCAN single point with density of states (17 atoms, 4×4×4 k-mesh, 8×8×8 k-mesh for the density of states): 23 s on 4 vCPUs (AMD EPYC).", "Our DFT code, r²SCAN+SOC single point with density of states (17 atoms, 4×4×4 k-mesh, 8×8×8 k-mesh for the density of states): 26 s on 16 vCPUs (AMD EPYC).", "Together these used 18 vCPU-minutes."]}}